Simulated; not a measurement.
{"formula": "BaMo3O10", "space_group": "P2_1/c", "property": "point defect", "of": {"defect": "interstitial Mo"}, "method": {"name": "r²SCAN supercell at one k-point, searched from several starting structures in PBEsol, relaxed in VASP, given its energies by single points in our DFT code, corrected for its size, and set against HSE06's band edges", "program": "VASP 6.6.1 for the supercells' structures, with our DFT code for their energies, our DFT code for the band edges and the permittivity, and pydefect 0.10.1 for the correction", "known_error": "This sort of defect wasn't checked systematically, but donors' levels deeper than 0.1 eV were 0.4 eV from measured ones on average, and anion vacancies' 0.6 eV; formation energies were 0.5 eV off for Schottky and Frenkel pairs, nearly all in halides, and a like calculation of neutral oxygen vacancies was 0.8 eV off. All those tests but the oxygen vacancies' had VASP's energies for the supercells, and not our DFT code's. The cells weren't relaxed again in our DFT code, which would usually change the energies only slightly. A capture's relaxation and emission peak are more sensitive to that."}, "notes": ["Charges from +6 to +2 were calculated, in a supercell of 112 atoms whose images lie 10.4 Å apart. There, at one mean-value k-point, away from Γ, VASP relaxed 15 defect structures with PBEsol, and then, with r²SCAN, the best at each charge that the defect held. A relaxation stops, often at its first step in the second functional, once it is predicted to gain under 4 meV more in the first or 8 meV in the second, and that gain is counted. One that runs out of steps may have up to 50 meV left. The size correction (after Kumagai and Oba) uses a static permittivity of 10 to 39 by axis.", "The remaining notes are on the crystal's structure and ground state.", "The gap in r²SCAN is typically 20 to 30% too narrow, by our tests."], "caution": "Some of these results are doubtful; see the notes after them.", "structure": {"cell": {"a": 7.064, "b": 7.571, "c": 15.137, "beta": 106.35}, "sites": [["Ba", "4e", 0.1779, 0.1278, 0.3165], ["Mo", "4e", 0.2818, 0.137, 0.6002], ["Mo", "4e", 0.3296, 0.6473, 0.6348], ["Mo", "4e", 0.3479, 0.6276, 0.4148], ["O", "4e", 0.1069, 0.1468, 0.6607], ["O", "4e", 0.111, 0.6113, 0.6617], ["O", "4e", 0.1466, 0.1297, 0.4877], ["O", "4e", 0.189, 0.6152, 0.3066], ["O", "4e", 0.1961, 0.6359, 0.4909], ["O", "4e", 0.3439, 0.6128, 0.1195], ["O", "4e", 0.3663, 0.1205, 0.1149], ["O", "4e", 0.4332, 0.6394, 0.9157], ["O", "4e", 0.4318, 0.1128, 0.929], ["O", "4e", 0.4954, 0.135, 0.7577]], "relaxed_in": "r²SCAN", "starting_structure": "a calculated one from the Alexandria database"}, "values": {"host_band_gap_eV": 3.76, "stable_charges": null, "transition_levels": [{"charges": "+6/+5", "above_valence_band_eV": 1.55, "below_conduction_band_eV": 2.21}, {"charges": "+5/+4", "above_valence_band_eV": null, "below_conduction_band_eV": null}, {"charges": "+4/+3", "above_valence_band_eV": null, "below_conduction_band_eV": null}, {"charges": "+3/+2", "above_valence_band_eV": 2.73, "below_conduction_band_eV": 1.03}, {"charges": "+2/+1", "above_valence_band_eV": null, "below_conduction_band_eV": null}], "formation_energy_with_fermi_level_at_valence_band_top_eV": {"+6": -11.51, "+5": -9.96, "+4": null, "+3": -4.69, "+2": -1.96, "+1": null}, "formation_energy_with_fermi_level_in_mid_gap_eV": -0.55, "growth_for_these_energies": {"favours_the_defect": "most", "chemical_potentials_from_elements_at_0_K_eV": {"Mo": -4.62}, "in_equilibrium_with": ["the phases into which the crystal would decompose, in its place", "solid MoO₃ from the Materials Project", "solid Mo₉O₂₆ from the Materials Project"]}, "opposite_growth": {"chemical_potentials_from_elements_at_0_K_eV": {"Mo": -4.98}, "in_equilibrium_with": ["the phases into which the crystal would decompose, in its place", "O₂ gas at 1000 K and 1 bar", "solid MoO₃ from the Materials Project"], "adds_to_formation_energy_eV": 0.36}, "unpaired_electrons": {"+6": 0, "+5": 1, "+4": 0, "+3": 1, "+2": 2}, "capture_of_a_carrier": {"charge_before": 6, "captures": "electron", "zero_phonon_line_eV": 2.21, "relaxation_energy_eV": null, "mean_phonon_energy_meV": null, "huang_rhys_factor": null, "classical_barrier_to_nonradiative_capture_eV": null, "emission_peak_if_radiative_eV": null, "emission_width_at_300_K_eV": null}}, "ground_state": {"method": "r²SCAN", "program": "our DFT code", "energy_above_hull_meV_per_atom": 6, "magnetic_order": "none"}, "notes_on_the_results": {"notes": ["Aligned by the mean electrostatic potential, HSE06's valence-band top lies 0.71 eV below r²SCAN's, and its conduction-band bottom 0.31 eV above r²SCAN's, whose gap is 2.75 eV with the supercell's settings. Unless it is said below, a deep level stays put while those edges move, so its depth changes by that edge's shift.", "The formation energies and levels are from single points in our DFT code with r²SCAN, at the same k-point, on the structures that VASP relaxed: the perfect cell's and the defect's at charges of +6, +5, +4, +3 and +2. The elements' energies are our DFT code's too, as the chemical potentials are. The structures, the spins, the orbitals that decide which states count, the band masses and the relaxation that follows a capture are VASP's. So are r²SCAN's own gap and band edges above, and the energy by which the perfect crystal traps a carrier, which therefore compares only roughly with the energies here.", "The level (+2/+1) isn't given: a further electron may well be held like the one before it, but this method can't show how deeply. It isn't known whether the defect can turn negative.", "At a charge of +3, with one unpaired electron and 71% of the atoms' spin on one Mo, it has 6 O at 1.88 to 2.13 Å. At a charge of +5, with one unpaired electron and 76% of the atoms' spin on one Mo, it has 5 O at 1.73 to 2.06 Å. At a charge of +2, with two unpaired electrons and 77% of the atoms' spin on two Mo, it has 6 O at 1.88 to 2.17 Å. At a charge of +6, it has 5 O at 1.73 to 2.05 Å, and one O atom has moved 0.7 Å towards it.", "These energies put the crystal 6 meV per atom above its competing phases of other formulas, which is within the functional's error, so it is taken as level with them, which narrows the chemical potentials' range or fixes them. From its element at 0 K, whatever else that would form, it costs 4.62 eV less.", "At a charge of +6 the defect can capture an electron from the conduction-band bottom, which frees 2.21 eV. The energy that the atoms then give to phonons is uncertain, since before they move the captured carrier may lie partly in a band, so it isn't given, and nor is what follows from it. Any error in HSE06's gap passes into these energies. Transitions within Mo's own d or f shells weren't calculated. The electron is taken from its band's edge, though by this method it first traps itself in this crystal, by 0.38 eV, which would lower the zero-phonon line by as much.", "Where Mo has a partly filled d or f shell, its levels are less sure, since r²SCAN misplaces such a shell. At a charge of +6 the correction for the cell's size is 3.3 eV. It takes the charge as a point, and hasn't been tested here at so high a charge, so what rests on that state is less sure than usual.", "The closed shell at a charge of +4 came out unstable beside a stable open one, from whose structure it wasn't started. So a lower form or spin of it may have been missed, and its energy and levels aren't settled. Whether a charge more negative than +1 is stable isn't known, since that turns on an energy that this method can't give.", "These numbers aren't settled, and are only for information. The charges that came out stable are +6, +5, +3, +2, +1 and 0. With the Fermi level at the valence-band top, the formation energy came out at −6.68 eV at a charge of +4, 1.58 eV or less at +1 and 5.29 eV or less at 0. A bound isn't a run's energy, but that of the next charge with a weakly bound carrier added. Counted from the valence-band top, the runs put the level (+5/+3) at 2.63 eV.", "O₂ is taken as no richer than at 1000 K and 1 bar, and all else is at 0 K. With the Fermi level less than 1.99 eV above the valence-band top its energy is below zero, so it would form until it had pushed the Fermi level back.", "The size correction reaches 3.3 eV, so the energy at a charge of +6, +5 and +4 is less sure. Its structure at a charge of +4 isn't described here, and may differ by bonds that are broken or made. Each charge's spin was chosen at a k-point that splits degenerate levels, and in PBEsol unless another came close there, so a higher one may be the true one. Only its likeliest places were calculated, so a lower one may have been missed. Only the nearest neighbours are listed, so longer bonds may be left out. In such a compound of Mo, HSE06's gap may be too wide as well as too narrow, and the levels' depths err with it. The edges' error also passes into the formation energies of charged states, and of those with a shallow or localised carrier."]}, "run_times": {"this_property": ["Our DFT code, r²SCAN single point (56 atoms, 18 k-points): 12 s on 16 vCPUs (AMD EPYC).", "Our DFT code, HSE06 single point with band energies (56 atoms, 18 k-points, bands at 2 k-points): 11 min on 32 vCPUs (AMD EPYC).", "Our DFT code, r²SCAN single point with band energies (56 atoms, 24 k-points, bands at 4 k-points): 20 s on 16 vCPUs (AMD EPYC).", "Our DFT code, r²SCAN DFPT Γ-point phonons, permittivity and Born charges with their ground state (56 atoms, 24 k-points, further k-points of its own for the field's response): 6.3 min on 16 vCPUs (AMD EPYC).", "pydefect, finite-size charge corrections, 22 runs: 2 to 4 s each on 4 vCPUs, summing to 70 s.", "Our DFT code, r²SCAN single point, 6 runs (1 k-point): from 83 s (112 atoms) to 4.7 min (113 atoms, spin-polarised, charged cell) on 4 vCPUs (Intel Xeon), summing to 18 min.", "Its runs, timed or not, include those on the perfect crystal, and any on an element, but not those behind its hull of competing phases."]}}